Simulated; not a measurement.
{"material": "Co(0001) on TaN-ended Ta₂N(11−21) (ε-Fe₂N structure)", "family": "metal films on ceramics with which they would react", "design": {"metal": "Co(0001)", "substrate": "Ta2N(11-21):TaN"}, "interface": "Co(0001) on TaN-ended Ta₂N(11−21) (ε-Fe₂N structure)", "metal_structure": "hcp", "model": "A clean film on a clean face, at 0 K. It is strained to a common cell with at least six of its atoms to a layer, and never to a smaller one or a multiple of that, even where the two lattices match, so it usually meets the face at many different sites. The work of adhesion is the work to part them, or twice the metal's surface energy if that is less. The contact angle follows from it by the Young–Dupré equation.", "method": "r²SCAN+rVV10 with PAW at 450 eV, in the DFT code. The learned potential PET-MAD searched for the face's reconstruction and the film's placing, and DFT relaxed the lowest that it found, with the ceramic's lower half held and the film's outer layers rigid. There is no dipole correction. Each material's crystal and surface energy, and an insulator's band edges, were calculated once beforehand, and aren't among this design's timed runs.", "check_against_measurements": {"summary": "This method failed its check. On 45 pairs that would react, changes in the work of adhesion were 1.3 J/m² from those of liquid drops, mostly read at second hand, where 0.45 was allowed and predicting none gives 0.94. Under half of the large changes had the right sign. The drops' works were divided by 0.78, for temperature. A real drop lies on the products of its reaction, while this film lies on the unreacted crystal. The angle was not scored, and the height and any barrier are unchecked.", "properties": {}}, "warnings": ["This face's ending names its highest atoms, or an ionic crystal's highest cation, which needn't make up its whole outer plane.", "The pair was screened for reactions by a potential with no spin, which can miss this metal's."], "work_of_adhesion_J_per_m2": 4.26, "work_to_part_J_per_m2": 4.26, "work_to_part_before_sides_relax_J_per_m2": 4.91, "work_to_part_by_PET_MAD_J_per_m2": 4.95, "given_back_as_sides_relax_J_per_m2": {"film": 0.32, "ceramic": 0.33}, "contact_angle_degrees": 48, "metal_surface_energy_J_per_m2": 2.55, "ceramic_surface_energy_mean_of_both_faces_J_per_m2": 2.89, "first_layer_above_highest_ceramic_atom_angstrom": 2.02, "first_layer_to_nearest_ceramic_atom": {"Co–Ta": {"least_angstrom": 2.37, "mean_angstrom": 2.59, "film_atoms": 19, "film_atoms_near_the_least": 16, "near_means_within_angstrom": 0.35}, "Co–N": {"least_angstrom": 2.13, "mean_angstrom": 3.11, "film_atoms": 19, "film_atoms_near_the_least": 3, "near_means_within_angstrom": 0.35}}, "in_the_top_angstrom_of_a_cell_of_the_bare_face": "2 N and 6 Ta", "area_angstrom2": 102.1, "film_principal_strains": [0.0623, -0.0382], "angle_as_laid_between_film_shortest_in_plane_bond_and_face_shortest_repeat_degrees": 8.2, "k_mesh": [3, 2, 1], "crystals": ["Ta₂N is indexed in P-31m, with a = 5.279 Å, c = 4.921 Å, as DFT relaxed it. It started from the Materials Project's entry mp-1079438, which PET-MAD relaxed first."], "structure_relaxed_by_PET_MAD": {"cell_angstrom": [[5.792, 7.075, 0.0], [-8.641, 7.075, 0.0], [0.0, 0.0, 26.928]], "elements": ["Ta", "Ta", "Ta", "Ta", "Ta", "Ta", "N", "N", "Ta", "Ta", "Ta", "Ta", "Ta", "Ta", "N", "N", "N", "N", "Ta", "Ta", "Ta", "Ta", "Ta", "Ta", "N", "N", "Ta", "Ta", "Ta", "Ta", "Ta", "Ta", "N", "N", "N", "N", "Ta", "Ta", "Ta", "Ta", "Ta", "Ta", "N", "N", "Ta", "Ta", "Ta", "Ta", "Ta", "Ta", "N", "N", "N", "N", "Ta", "Ta", "Ta", "Ta", "Ta", "Ta", "N", "N", "Ta", "Ta", "Ta", "Ta", "Ta", "Ta", "N", "N", "N", "N", "Co", "Co", "Co", "Co", "Co", "Co", "Co", "Co", "Co", "Co", "Co", "Co", "Co", "Co", "Co", "Co", "Co", "Co", "Co", "Co", "Co", "Co", "Co", "Co", "Co", "Co", "Co", "Co", "Co", "Co", "Co", "Co", "Co", "Co", "Co", "Co", "Co", "Co", "Co", "Co", "Co", "Co", "Co", "Co", "Co", "Co", "Co", "Co", "Co", "Co", "Co", "Co", "Co", "Co", "Co", "Co", "Co", "Co", "Co", "Co", "Co", "Co", "Co", "Co", "Co", "Co", "Co", "Co", "Co", "Co", "Co", "Co", "Co", "Co", "Co", "Co"], "positions_angstrom": [[-3.532, 2.938, 13.7], [-4.974, 9.97, 13.591], [0.218, 7.652, 13.571], [-6.96, 7.586, 13.563], [-1.641, 5.302, 13.557], [-3.054, 12.281, 13.518], [-0.996, 12.609, 13.22], [0.448, 5.549, 13.383], [-0.756, 10.518, 13.322], [0.669, 3.384, 13.335], [-4.651, 5.776, 13.357], [2.564, 5.69, 13.457], [-1.194, 1.031, 13.406], [-2.682, 8.058, 13.271], [-1.466, 3.204, 13.405], [-2.877, 10.16, 13.378], [0.744, 9.301, 12.327], [-6.503, 9.264, 12.295], [-1.097, 12.709, 11.192], [0.351, 5.642, 11.263], [-1.626, 3.305, 11.227], [-3.068, 10.36, 11.191], [2.249, 8.033, 11.343], [-4.977, 8.03, 11.287], [4.354, 8.247, 11.18], [-2.854, 8.245, 11.115], [-2.66, 6.124, 10.912], [4.549, 6.13, 10.943], [-0.736, 8.493, 10.933], [0.659, 1.409, 10.936], [1.219, 10.829, 10.906], [2.61, 3.761, 10.898], [0.775, 7.28, 9.937], [-6.46, 7.29, 9.915], [-1.172, 4.906, 9.912], [-2.627, 11.981, 9.89], [-1.609, 1.317, 8.951], [-3.033, 8.392, 8.951], [-4.964, 6.033, 8.95], [2.253, 6.033, 8.95], [-1.102, 10.75, 8.95], [0.323, 3.676, 8.95], [1.012, 10.988, 8.749], [2.437, 3.913, 8.749], [1.205, 8.873, 8.577], [-6.012, 8.873, 8.577], [-2.651, 4.19, 8.512], [-4.076, 11.264, 8.512], [-7.961, 6.535, 8.568], [-0.744, 6.535, 8.568], [-0.984, 2.823, 5.509], [-2.408, 9.898, 5.509], [2.747, 7.588, 7.636], [-4.47, 7.588, 7.636], [-4.964, 4.109, 6.603], [2.252, 4.109, 6.603], [-1.09, 8.774, 6.528], [0.334, 1.699, 6.528], [-3.001, 6.408, 6.634], [4.216, 6.408, 6.634], [-8.105, 6.657, 6.272], [-0.888, 6.657, 6.272], [-2.051, 11.605, 6.443], [-0.627, 4.531, 6.443], [-5.987, 6.898, 6.319], [1.23, 6.898, 6.319], [-2.623, 2.221, 6.433], [-4.047, 9.295, 6.433], [-4.52, 5.732, 5.5], [2.696, 5.732, 5.5], [1.003, 9.068, 6.25], [-6.213, 9.068, 6.25], [-0.974, 18.022, 15.472], [-2.301, 15.817, 15.487], [-3.338, 13.612, 15.499], [1.412, 18.479, 15.577], [-2.552, 19.807, 15.398], [-3.986, 17.594, 15.412], [-4.957, 15.379, 15.648], [-0.074, 20.263, 15.766], [-4.435, 21.496, 15.446], [-5.734, 19.372, 15.558], [-6.466, 17.133, 16.004], [-1.509, 22.091, 15.624], [-5.772, 23.615, 15.366], [-6.884, 21.372, 15.337], [-8.016, 18.876, 15.572], [-3.225, 23.728, 15.545], [-8.433, 23.08, 15.657], [-9.425, 20.877, 15.772], [-10.518, 18.695, 15.715], [-1.409, 19.377, 17.487], [-2.435, 17.209, 17.446], [-3.487, 14.954, 17.526], [1.265, 19.789, 17.567], [-2.933, 21.206, 17.441], [-3.968, 19.038, 17.368], [-4.894, 16.811, 17.568], [-6.092, 14.592, 17.608], [-4.506, 23.043, 17.445], [-5.545, 20.834, 17.473], [-6.587, 18.648, 17.626], [-7.79, 16.31, 17.593], [-5.955, 24.948, 17.52], [-6.968, 22.738, 17.471], [-8.0, 20.493, 17.519], [-9.16, 18.227, 17.557], [0.139, 17.513, 17.529], [-0.997, 15.275, 17.562], [-10.696, 20.119, 17.558], [-1.247, 17.967, 19.425], [-2.317, 15.733, 19.425], [-3.386, 13.498, 19.425], [1.337, 18.339, 19.425], [-2.761, 19.828, 19.425], [-3.831, 17.594, 19.425], [-4.9, 15.36, 19.425], [-0.178, 20.201, 19.425], [-4.276, 21.69, 19.425], [-5.345, 19.456, 19.425], [-6.415, 17.222, 19.425], [-1.692, 22.063, 19.425], [-5.79, 23.552, 19.425], [-6.86, 21.318, 19.425], [-7.929, 19.084, 19.425], [-3.206, 23.924, 19.425], [-8.374, 23.18, 19.425], [-9.443, 20.946, 19.425], [-10.513, 18.711, 19.425], [-1.395, 19.332, 21.428], [-2.465, 17.098, 21.428], [-3.534, 14.864, 21.428], [1.188, 19.704, 21.428], [-2.91, 21.194, 21.428], [-3.979, 18.96, 21.428], [-5.049, 16.726, 21.428], [-6.118, 14.491, 21.428], [-4.424, 23.056, 21.428], [-5.494, 20.821, 21.428], [-6.563, 18.587, 21.428], [-7.632, 16.353, 21.428], [-5.938, 24.917, 21.428], [-7.008, 22.683, 21.428], [-8.077, 20.449, 21.428], [-9.147, 18.215, 21.428], [0.119, 17.47, 21.428], [-0.95, 15.236, 21.428], [-10.661, 20.077, 21.428]]}, "structure_relaxed_by_DFT": {"cell_angstrom": [[5.792, 7.075, 0.0], [-8.641, 7.075, 0.0], [0.0, 0.0, 26.928]], "elements": ["Ta", "Ta", "Ta", "Ta", "Ta", "Ta", "N", "N", "Ta", "Ta", "Ta", "Ta", "Ta", "Ta", "N", "N", "N", "N", "Ta", "Ta", "Ta", "Ta", "Ta", "Ta", "N", "N", "Ta", "Ta", "Ta", "Ta", "Ta", "Ta", "N", "N", "N", "N", "Ta", "Ta", "Ta", "Ta", "Ta", "Ta", "N", "N", "Ta", "Ta", "Ta", "Ta", "Ta", "Ta", "N", "N", "N", "N", "Ta", "Ta", "Ta", "Ta", "Ta", "Ta", "N", "N", "Ta", "Ta", "Ta", "Ta", "Ta", "Ta", "N", "N", "N", "N", "Co", "Co", "Co", "Co", "Co", "Co", "Co", "Co", "Co", "Co", "Co", "Co", "Co", "Co", "Co", "Co", "Co", "Co", "Co", "Co", "Co", "Co", "Co", "Co", "Co", "Co", "Co", "Co", "Co", "Co", "Co", "Co", "Co", "Co", "Co", "Co", "Co", "Co", "Co", "Co", "Co", "Co", "Co", "Co", "Co", "Co", "Co", "Co", "Co", "Co", "Co", "Co", "Co", "Co", "Co", "Co", "Co", "Co", "Co", "Co", "Co", "Co", "Co", "Co", "Co", "Co", "Co", "Co", "Co", "Co", "Co", "Co", "Co", "Co", "Co", "Co"], "positions_angstrom": [[-3.556, 2.975, 13.651], [-4.981, 9.955, 13.583], [0.222, 7.619, 13.515], [-7.072, 7.56, 13.543], [-1.678, 5.297, 13.46], [-3.145, 12.282, 13.53], [-1.053, 12.581, 13.307], [0.408, 5.53, 13.396], [-0.776, 10.519, 13.246], [0.654, 3.409, 13.252], [-4.69, 5.812, 13.364], [2.538, 5.684, 13.339], [-1.231, 1.062, 13.376], [-2.659, 8.064, 13.262], [-1.465, 3.203, 13.392], [-2.889, 10.171, 13.389], [0.727, 9.285, 12.298], [-6.51, 9.23, 12.295], [-1.108, 12.711, 11.224], [0.349, 5.646, 11.232], [-1.637, 3.31, 11.21], [-3.075, 10.373, 11.2], [2.249, 8.037, 11.315], [-4.981, 8.002, 11.302], [4.343, 8.253, 11.177], [-2.866, 8.255, 11.129], [-2.667, 6.124, 10.876], [4.542, 6.13, 10.921], [-0.753, 8.496, 10.918], [0.652, 1.407, 10.934], [1.232, 10.832, 10.903], [2.648, 3.739, 10.896], [0.759, 7.29, 9.931], [-6.472, 7.286, 9.929], [-1.157, 4.93, 9.901], [-2.605, 12.002, 9.894], [-1.609, 1.317, 8.951], [-3.033, 8.392, 8.951], [-4.964, 6.033, 8.95], [2.253, 6.033, 8.95], [-1.102, 10.75, 8.95], [0.323, 3.676, 8.95], [1.012, 10.988, 8.749], [2.437, 3.913, 8.749], [1.205, 8.873, 8.577], [-6.012, 8.873, 8.577], [-2.651, 4.19, 8.512], [-4.076, 11.264, 8.512], [-7.961, 6.535, 8.568], [-0.744, 6.535, 8.568], [-0.984, 2.823, 5.509], [-2.408, 9.898, 5.509], [2.747, 7.588, 7.636], [-4.47, 7.588, 7.636], [-4.964, 4.109, 6.603], [2.252, 4.109, 6.603], [-1.09, 8.774, 6.528], [0.334, 1.699, 6.528], [-3.001, 6.408, 6.634], [4.216, 6.408, 6.634], [-8.105, 6.657, 6.272], [-0.888, 6.657, 6.272], [-2.051, 11.605, 6.443], [-0.627, 4.531, 6.443], [-5.987, 6.898, 6.319], [1.23, 6.898, 6.319], [-2.623, 2.221, 6.433], [-4.047, 9.295, 6.433], [-4.52, 5.732, 5.5], [2.696, 5.732, 5.5], [1.003, 9.068, 6.25], [-6.213, 9.068, 6.25], [-1.026, 17.998, 15.594], [-2.2, 15.882, 15.637], [-3.202, 13.69, 15.63], [1.38, 18.506, 15.742], [-2.633, 19.746, 15.518], [-3.92, 17.57, 15.478], [-4.859, 15.384, 15.79], [0.008, 20.336, 15.697], [-4.281, 21.63, 15.601], [-5.526, 19.44, 15.712], [-6.399, 17.156, 16.026], [-1.55, 22.046, 15.726], [-5.733, 23.689, 15.438], [-6.828, 21.353, 15.442], [-7.916, 18.922, 15.697], [-3.094, 23.806, 15.604], [-8.363, 23.111, 15.753], [-9.284, 20.882, 15.835], [-10.419, 18.743, 15.809], [-1.375, 19.94, 17.638], [-2.434, 17.712, 17.558], [-3.481, 15.471, 17.693], [1.222, 20.321, 17.721], [-2.949, 21.754, 17.666], [-3.972, 19.562, 17.58], [-4.934, 17.353, 17.741], [-6.103, 15.119, 17.792], [-4.467, 23.638, 17.598], [-5.515, 21.39, 17.669], [-6.583, 19.112, 17.77], [-7.736, 16.892, 17.8], [-5.94, 25.513, 17.733], [-6.947, 23.3, 17.628], [-8.0, 21.047, 17.725], [-9.123, 18.821, 17.755], [0.116, 18.042, 17.723], [-0.951, 15.816, 17.745], [-10.659, 20.669, 17.741], [-1.149, 17.778, 19.732], [-2.218, 15.543, 19.732], [-3.288, 13.309, 19.732], [1.435, 18.15, 19.732], [-2.663, 19.639, 19.732], [-3.732, 17.405, 19.732], [-4.802, 15.171, 19.732], [-0.079, 20.012, 19.732], [-4.177, 21.501, 19.732], [-5.247, 19.267, 19.732], [-6.316, 17.033, 19.732], [-1.594, 21.873, 19.732], [-5.692, 23.363, 19.732], [-6.761, 21.129, 19.732], [-7.831, 18.894, 19.732], [-3.108, 23.735, 19.732], [-8.275, 22.99, 19.732], [-9.345, 20.756, 19.732], [-10.414, 18.522, 19.732], [-1.297, 19.143, 21.736], [-2.366, 16.909, 21.736], [-3.436, 14.675, 21.736], [1.287, 19.515, 21.736], [-2.811, 21.005, 21.736], [-3.881, 18.77, 21.736], [-4.95, 16.536, 21.736], [-6.02, 14.302, 21.736], [-4.326, 22.866, 21.736], [-5.395, 20.632, 21.736], [-6.464, 18.398, 21.736], [-7.534, 16.164, 21.736], [-5.84, 24.728, 21.736], [-6.909, 22.494, 21.736], [-7.979, 20.26, 21.736], [-9.048, 18.026, 21.736], [0.217, 17.281, 21.736], [-0.852, 15.047, 21.736], [-10.563, 19.888, 21.736]]}, "notes_on_the_results": {"warnings": ["By PET-MAD's energies of known phases, these two would react, by 0.22 eV an atom. This is their contact before any new phase has grown."]}, "run_times": ["search of a film's placings with PET-MAD (148 atoms): 143 s on 16 vCPUs (AMD EPYC).", "r²SCAN+rVV10 relaxation of a slab (148 atoms): 2,138 s on 60 vCPUs (AMD EPYC).", "r²SCAN+rVV10 relaxation of a slab, 6 runs (72 to 76 atoms): 174 to 5,003 s each on 16 vCPUs (AMD EPYC, Intel Xeon)."]}